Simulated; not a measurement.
{"formula": "SrRuO3", "space_group": "R-3c", "property": "magnetic ground state among collinear orders", "method": {"name": "r²SCAN", "program": "dft", "known_error": "On oxides and halides that come out as metals without a U in our tests, it told rightly whether a magnet has a net moment or is an antiferromagnet in 25 of 44, and gave moments to 32 of 38 that have no magnetic order. Its competing phases and elements may have used one too. Put on one zero, their energies agreed within 0.13 meV per atom in nine of ten, but about one magnetic run in fifty ended in another state."}, "notes": ["The moments are spins alone, and a site's is that within a sphere whose radius is about 0.4 of its atom's shortest bond. That holds only a third to three quarters of a 4d or 5d ion's spin.", "Without a U, r²SCAN can turn an insulating oxide or halide with moments into a metal.", "r²SCAN can give a metal moments that are too large, or that the real one lacks, and can choose the wrong order."], "caution": "Some of these results are doubtful; see the notes after them.", "values": {"magnetic_order": "ferromagnetic", "kind_of_order_is_decided_in_this_method": true, "net_moment_μB_per_formula_unit": 2.0, "magnetisation_T": 0.38, "site_moments_μB": {"Ru": 1.13, "O": 0.17}, "spin_polarisation_at_fermi_level_percent": -100, "whole_band_gap_of_the_insulating_spin_eV": 0.7, "list_of_orders": [{"order": "parallel spins", "energy_meV_per_magnetic_atom": 0}, {"order": "spins opposed in 1/6 of the Ru–Ru pairs at 3.93 Å and 1/3 at 5.52 Å", "energy_meV_per_magnetic_atom": 39}, {"order": "spins opposed in 1/3 of the Ru–Ru pairs at 3.93 Å and 2/3 at 5.52 Å", "energy_meV_per_magnetic_atom": 83}, {"order": "spins opposed in half of the Ru–Ru pairs at 3.93 Å and all at 5.52 Å", "energy_meV_per_magnetic_atom": 104}, {"order": "spins opposed in all of the Ru–Ru pairs at 3.93 Å and none at 5.52 Å", "energy_meV_per_magnetic_atom": 188}]}, "measured": ["Measured on SrRuO3 (Pnma): ordered moment 1.4 μB (for Ru, neutron powder diffraction).", "Measured on SrRuO3 (Pnma): ordered moment 1.4 μB (for Ru, at a low temperature, by neutron diffraction, on a powder).", "Measured on SrRuO3 (Pnma): saturation magnetisation 0.2 T.", "Measured on SrRuO3 (orthorhombic, Pnma): saturation magnetisation 0.25 T (0 K).", "Measured on SrRuO3 (orthorhombic): saturation moment per atom 0.28 μB (low temperature)."], "structure": {"cell": {"a": 5.598, "c": 13.414}, "sites": [["Sr", "6a", 0, 0, 0.25], ["Ru", "6b", 0, 0, 0], ["O", "18e", 0.4471, 0, 0.25]], "relaxed_in": "r²SCAN", "starting_structure": "a calculated one from the Open Quantum Materials Database"}, "ground_state": {"method": "r²SCAN", "program": "dft", "energy_above_hull_meV_per_atom": 0}, "notes_on_the_results": {"notes": ["By their coarse meshes of k-points, the list's energies can be several meV off.", "The polarisation is averaged over about 0.1 eV, and is negative since it favours the minority spin.", "The crystal's relaxation began in space group C2/c with 10 atoms in the primitive cell, and ended within 0.03 Å of the higher symmetry of space group R-3c.", "The pairs that O bridges at over 140° are Ru–O–Ru at 3.93 Å (163°).", "This is the lowest state found from eight collinear starts. The list's distances and energies, per Ru, are from rougher runs with fewer k-points, on the structure relaxed from parallel spins. With the two compared states relaxed and with the full k-points, the best other state of short period lies 81 meV per Ru higher. An order that turns over less often, as with two layers up and two down, lies closer to parallel spins, at +33 meV per Ru with the full k-points, but isn't counted as the best other state. The list leaves out further states, from +106 up.", "It is a half-metal, with its gap in the majority spin.", "The ground state leaves out spin–orbit coupling, which is strong on Ru, and can change or remove the moments, and with them the order and any gap."]}}